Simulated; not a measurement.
{"formula": "La2MgMoO6", "space_group": "P-1", "property": "magnetic ground state among collinear orders", "method": {"name": "r²SCAN+U (U = 2.7 eV on Mo)", "program": "dft", "known_error": "On oxides and halides with a U in our tests, it told rightly whether a magnet has a net moment or is an antiferromagnet in 158 of 184, missed measured ordered moments by 0.3 μB on average, and gave an order to 10 of 11 that really have none. Its competing phases and elements may have used any of our builds. Put on one zero, their energies agreed within 0.13 meV per atom in nine of ten, but about one magnetic run in fifty ended in another state."}, "notes": ["The moments are spins alone, and a site's is that within a sphere whose radius is about 0.4 of its atom's shortest bond. That holds only a third to three quarters of a 4d or 5d ion's spin.", "A label such as O2 counts that element's sites, in the structure's order.", "The gap in r²SCAN+U may be too narrow, but a U on Mo or W can also open a gap in a crystal that is really a metal.", "With a U, an order of the d orbitals can distort a crystal far more than it really does."], "caution": "Some of these results are doubtful; see the notes after them.", "values": {"magnetic_order": "antiferromagnetic", "kind_of_order_is_decided_in_this_method": true, "net_moment_μB_per_formula_unit": 0.0, "site_moments_μB": {"Mo": [1.07, -1.07], "O2": [0.04, -0.04]}, "list_of_orders": [{"order": "the ground state's order (spins opposed in 1/3 of the Mo–Mo pairs at 5.60 Å, all at 5.62 Å and all at 5.70 Å)", "energy_meV_per_magnetic_atom": -5.5}, {"order": "spins opposed in 2/3 of the Mo–Mo pairs at 5.60 Å, all at 5.62 Å and none at 5.70 Å", "energy_meV_per_magnetic_atom": -4.0}, {"order": "spins opposed in all of the Mo–Mo pairs at 5.60 Å, none at 5.62 Å and half at 5.70 Å", "energy_meV_per_magnetic_atom": -3.5}, {"order": "spins opposed in 2/3 of the Mo–Mo pairs at 5.60 Å, none at 5.62 Å and half at 5.70 Å", "energy_meV_per_magnetic_atom": -2.3}, {"order": "parallel spins", "energy_meV_per_magnetic_atom": 0}]}, "structure": {"cell": {"a": 5.598, "b": 5.604, "c": 5.607, "alpha": 119.79, "beta": 118.8, "gamma": 90.17}, "sites": [["La", "2i", 0.2357, 0.7377, 0.4898], ["Mg", "1a", 0, 0, 0], ["Mo", "1e", 0.5, 0.5, 0], ["O", "2i", 0.1912, 0.3008, 0.9862], ["O", "2i", 0.1987, 0.3063, 0.4966], ["O", "2i", 0.3488, 0.8392, 0.0887]], "relaxed_in": "r²SCAN+U (U = 2.7 eV on Mo)", "starting_structure": "a calculated one from the Materials Project"}, "ground_state": {"method": "r²SCAN+U", "program": "dft", "energy_above_hull_meV_per_atom": 0}, "notes_on_the_results": {"notes": ["By their coarse meshes of k-points, the list's energies can be several meV off.", "The crystal's relaxation began in space group R-3 with 10 atoms in the primitive cell, and didn't keep that symmetry.", "Learned potentials relaxed some other structures of this formula and put them higher, and DFT didn't calculate them, so one may still be lower.", "Spins are opposed in 1/3 of the Mo–Mo pairs at 5.60 Å and in all at 5.62 Å. The spins form alternating (001) layers, 4.0 Å apart.", "This is the lowest state found from nine collinear starts. The list's distances and energies, per Mo, are from rougher runs with fewer k-points, on the structure relaxed from parallel spins. With the full k-points, and relaxed only where that promised a gain, this state lies 5.5 meV per Mo below parallel spins. Relaxing this order promised next to no gain, so its structure is the one to which the parallel start relaxed. The list leaves out further states, from −1.6 up.", "The electrons with a U may settle in several states, and this is the lowest that a search found in this cell. The orbitals with a U have less symmetry than the starting structure, and the atoms were free to follow. A run that starts from free atoms' orbitals, with high parallel spins, ends instead in a metal. That lies 31 meV per atom above the lowest state that a search of the orbitals finds, with both on a starting guess that a learned potential had relaxed and DFT hadn't."]}}